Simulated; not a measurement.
{"material": "amorphous As₁₃Se₅₆S₃₁", "family": "infrared chalcogenide glasses", "design": {"base": "Se", "second": "As", "second_percent": 13, "third": "S", "third_percent": 31, "fourth": null, "fourth_percent": 0}, "nominal_atomic_percent": {"As": 13.0, "S": 31.0, "Se": 56.0}, "method": "One cell of this glass, which learned potentials quenched from the melt and DFT then relaxed. One cell's values scatter about the glass's. The melts were cooled under a load, which was chosen to bring six trial glasses near their measured densities. So fast a quench leaves more disorder than a real glass has, and the composition may really crystallise or unmix. VASP then calculated the cells in r²SCAN+rVV10 at one k-point, without spin. A cell counts as relaxed if no force is over 0.15 eV/Å. A learned potential proposes how the ions follow a strain or a field, and directions in which it slides are pinned. That can leave one cell's modulus a fifth too high. The moduli are Voigt's averages, an upper bound. Neighbours are counted within 0.4 Å of the sum of their covalent radii but not across four-membered rings, and their means are over the atoms. The mean bond length averages each kind of bond's median. The formation energy is from the elements' crystals and molecules, whose runs had their own cutoff and k-meshes, with no correction. The electrons' responses are plain r²SCAN's. The spectrum is of independent electrons on a finer mesh, with the empty bands raised by HSE06's shift. Tauc's line is fitted where α is 100,000 to 400,000 per cm. The index is at 1550 nm, from that spectrum alone. The index leaves out the defects' absorption, below the Tauc gap or under 0.25 eV in r²SCAN. A nearly gapless cell's index can be a fifth from the others'.", "check_against_measurements": {"summary": "Against measurements on chalcogenide films and glasses, this method's mean error, and its root-mean-square error in a change, were: density 3% low and 4% (32 cases, and 1 with no value); Young's modulus 14% low and 20% (32 cases); index 7% high and 11% (18 cases); dielectric constant κ 4% high and 24% (8 cases, and 2 with no value); Tauc gap 22% low and 29% (27 cases). Over amorphous materials of all sorts, they were 1% high and 2% for 50 bond lengths, and 1% high and 13% for 53 coordination numbers. Between like materials the Tauc gap did no better than predicting no change. There were too few cases to judge dielectric constant κ. No formation energy or thermal conductivity was compared.", "properties": {"density": {"bar": "met", "least_change_taken_as_resolved": "10%"}, "Young's modulus": {"bar": "missed, with an error in a change of 20%, against a bar of 13% and 44% for predicting no change", "least_change_taken_as_resolved": "22%"}, "refractive index": {"bar": "missed, with an error in a change of 11%, against a bar of 3.5% and 22% for predicting no change", "least_change_taken_as_resolved": "13%"}, "mean bond length": {"bar": "missed, with an error in a change of 2.7% among films, against a bar of 2% and 22% for predicting no change", "least_change_taken_as_resolved": "4%"}, "mean coordination number": {"bar": "missed, with an error in a change of 13% (15% among films), against a bar of 10% and 69% for predicting no change", "least_change_taken_as_resolved": "17%"}}, "failed": {"Tauc gap, between like materials": "an error in a change of 29%, against a bar of 9% and 24% for predicting no change"}}, "atoms_in_the_cell": {"As": 12, "S": 30, "Se": 54}, "density_g_per_cm3": 3.622, "youngs_modulus_gpa": 11.683, "mean_coordination": 2.104, "mean_bond_length_angstrom": 2.299, "formation_energy_ev_per_atom": 0.073, "bulk_modulus_gpa": 10.658, "shear_modulus_gpa": 4.434, "failures": [], "structure_from_the_learned_potential": {"cubic_cell_side_angstrom": 14.121, "positions_angstrom": {"As": [[7.457, 4.723, 3.964], [0.105, 7.886, 10.21], [10.828, 13.587, 13.59], [3.416, 4.935, 6.084], [11.403, 2.396, 10.2], [3.523, 3.247, 11.968], [5.612, 4.343, 7.106], [11.116, 8.413, 8.255], [10.178, 6.31, 5.439], [3.617, 7.579, 11.937], [3.468, 12.061, 9.736], [12.587, 4.994, 2.867]], "S": [[7.928, 6.33, 5.535], [2.351, 12.803, 7.856], [10.844, 13.043, 5.134], [13.667, 12.154, 3.551], [10.39, 8.495, 6.114], [8.143, 3.3, 8.897], [4.714, 1.949, 2.124], [10.631, 5.214, 7.396], [4.869, 2.566, 8.274], [12.423, 10.296, 8.164], [3.908, 0.818, 0.623], [0.131, 1.463, 4.14], [9.823, 0.761, 9.999], [12.475, 6.776, 13.013], [4.16, 6.179, 10.195], [7.775, 12.468, 12.124], [13.109, 1.066, 10.886], [0.885, 3.28, 4.593], [8.923, 1.506, 8.299], [12.279, 10.555, 0.664], [0.364, 1.13, 2.106], [9.345, 9.397, 9.342], [0.5, 2.368, 10.532], [2.678, 10.265, 0.547], [12.741, 7.298, 3.025], [13.659, 11.971, 12.001], [2.717, 4.749, 10.443], [7.213, 8.208, 1.696], [11.133, 0.194, 1.547], [9.01, 8.742, 2.541]], "Se": [[11.695, 11.278, 4.018], [7.17, 8.717, 12.211], [0.732, 12.036, 5.395], [6.691, 9.371, 7.589], [9.559, 3.523, 3.78], [8.154, 5.462, 12.416], [4.627, 8.166, 4.706], [6.534, 2.794, 1.241], [9.762, 6.001, 10.783], [6.574, 2.961, 5.369], [1.333, 12.866, 12.986], [1.307, 2.673, 12.686], [7.902, 12.079, 2.63], [10.305, 11.233, 0.03], [4.49, 5.862, 4.135], [13.852, 4.623, 0.944], [4.332, 11.361, 5.715], [5.708, 13.12, 11.77], [3.538, 4.552, 14.01], [2.628, 13.77, 11.264], [1.97, 9.134, 11.089], [12.729, 4.759, 6.905], [0.269, 1.461, 7.66], [8.482, 10.214, 4.08], [8.599, 3.115, 12.614], [8.443, 14.043, 13.597], [5.146, 9.259, 11.179], [11.207, 12.047, 8.696], [4.734, 13.378, 4.499], [0.332, 13.358, 8.521], [3.473, 11.711, 1.994], [10.964, 7.778, 11.764], [4.703, 8.312, 7.075], [9.746, 12.271, 6.842], [2.387, 10.394, 4.808], [12.132, 1.767, 7.414], [6.295, 2.835, 9.994], [13.738, 6.977, 6.733], [13.415, 10.014, 12.95], [14.017, 5.934, 11.628], [7.086, 13.434, 4.319], [0.754, 7.276, 3.48], [5.01, 13.014, 0.722], [5.749, 4.937, 0.454], [10.883, 2.869, 12.697], [3.057, 2.801, 5.118], [10.339, 4.801, 1.948], [7.933, 7.77, 8.939], [1.302, 6.967, 8.331], [1.664, 6.889, 1.309], [12.642, 1.941, 1.201], [5.409, 13.428, 9.397], [3.544, 8.351, 1.283], [6.812, 9.779, 0.201]]}}, "structure_relaxed_by_dft": {"cubic_cell_side_angstrom": 14.109, "positions_angstrom": {"As": [[7.454, 4.796, 3.949], [0.071, 7.888, 10.15], [10.877, 13.519, 13.683], [3.353, 4.935, 6.001], [11.335, 2.373, 10.346], [3.555, 3.221, 11.834], [5.568, 4.421, 7.058], [11.002, 8.421, 8.282], [10.133, 6.359, 5.397], [3.425, 7.65, 11.895], [3.682, 12.074, 9.808], [12.638, 4.984, 2.743]], "S": [[7.892, 6.364, 5.574], [2.33, 12.573, 7.973], [10.723, 13.135, 5.196], [13.603, 12.133, 3.666], [10.366, 8.536, 6.125], [8.187, 3.367, 8.858], [4.275, 1.947, 1.944], [10.722, 5.196, 7.281], [4.908, 2.602, 8.229], [12.41, 10.243, 8.264], [3.908, 0.746, 0.305], [0.335, 1.167, 3.998], [9.74, 0.785, 10.052], [12.445, 6.781, 13.028], [4.12, 6.238, 10.215], [7.826, 12.349, 12.213], [13.11, 1.044, 10.912], [0.889, 3.011, 4.63], [8.977, 1.558, 8.298], [12.375, 10.541, 0.727], [0.447, 1.051, 1.941], [9.25, 9.454, 9.352], [0.427, 2.433, 10.511], [2.738, 10.24, 0.593], [12.829, 7.292, 2.948], [13.678, 11.939, 12.026], [2.724, 4.758, 10.337], [7.171, 8.168, 1.754], [11.124, 0.238, 1.636], [8.942, 8.718, 2.603]], "Se": [[11.584, 11.392, 4.041], [7.087, 8.709, 12.256], [0.557, 11.859, 5.591], [6.585, 9.387, 7.588], [9.558, 3.561, 3.675], [8.129, 5.491, 12.347], [4.522, 8.144, 4.709], [6.25, 2.747, 1.607], [9.743, 6.019, 10.732], [6.567, 3.025, 5.357], [1.4, 12.826, 12.982], [1.323, 2.691, 12.577], [7.92, 12.153, 2.628], [10.375, 11.184, 0.137], [4.491, 5.858, 4.068], [13.915, 4.632, 0.815], [4.283, 11.487, 5.754], [5.813, 13.103, 11.748], [3.54, 4.563, 13.872], [2.654, 13.771, 11.269], [1.906, 9.269, 10.882], [12.793, 4.896, 6.591], [0.246, 0.924, 7.428], [8.405, 10.256, 4.074], [8.517, 3.132, 12.676], [8.474, 13.956, 13.645], [5.072, 9.283, 11.252], [11.217, 12.039, 8.722], [4.736, 13.476, 4.495], [0.399, 13.133, 8.87], [3.5, 11.743, 1.991], [10.965, 7.783, 11.766], [4.604, 8.298, 7.081], [9.713, 12.253, 6.913], [2.371, 10.484, 4.846], [12.229, 1.559, 7.382], [6.321, 2.936, 9.94], [13.763, 7.061, 6.657], [13.459, 9.973, 12.978], [0.022, 6.029, 11.719], [7.089, 13.486, 4.34], [0.844, 7.207, 3.449], [5.074, 13.026, 0.739], [5.739, 4.836, 0.367], [10.805, 2.961, 12.701], [3.104, 2.756, 5.118], [10.367, 4.766, 1.813], [7.836, 7.822, 8.948], [1.292, 6.911, 8.306], [1.82, 6.884, 1.274], [12.64, 1.933, 1.261], [5.509, 13.594, 9.388], [3.696, 8.332, 1.281], [6.895, 9.797, 0.252]]}}, "run_times": ["melt and quench on a learned NEP in LAMMPS, and an anneal on PET-MAD-S 1.6, 6 runs (96 to 104 atoms): 1,186 to 1,698 s each on 4 vCPUs (AMD EPYC).", "r²SCAN+rVV10 relaxation in VASP, 6 runs (96 to 104 atoms): 786 to 2,395 s each on 16 vCPUs (AMD EPYC, Intel Xeon).", "r²SCAN response to a field in VASP, 3 runs (96 to 104 atoms): 958 to 2,247 s each on 16 vCPUs (AMD EPYC, Intel Xeon).", "r²SCAN+rVV10 force constants in VASP, 3 runs (96 to 104 atoms): 503 to 1,026 s each on 16 vCPUs (AMD EPYC, Intel Xeon).", "r²SCAN+rVV10 elastic constants in VASP, 6 runs (96 to 104 atoms): 847 to 1,847 s each on 16 vCPUs (AMD EPYC, Intel Xeon).", "HSE06 levels in VASP, 4 runs (96 to 104 atoms): 176 to 286 s each on 16 vCPUs (AMD EPYC, Intel Xeon).", "r²SCAN optical spectrum in VASP, 4 runs (96 to 104 atoms): 466 to 1,020 s each on 16 vCPUs (AMD EPYC).", "r²SCAN response to a field in VASP, with no result: 144 s on 16 vCPUs (AMD EPYC)."]}